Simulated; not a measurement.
{"formula": "DyAl3C3", "space_group": "P6_3/mmc", "property": "point defect", "of": {"defect": "C vacancy", "site": ["C", "4f", "1/3", "2/3", 0.0933]}, "method": {"name": "DD-RSH-CAM supercell at one k-point, with the atoms held where r²SCAN left them after a search in PBEsol, and corrected for its size", "program": "VASP 6.6.1, with our DFT code for the band gap and the permittivities, and pydefect 0.10.1 for the correction", "known_error": "Seven anion vacancies' levels were 0.2 eV from measured ones on average."}, "notes": ["VASP then ran DD-RSH-CAM on two of the defect's structures and on the perfect cell, with the atoms held. Those are the states that were stable in r²SCAN or might become so, and the hybrid hasn't tested any other charge. The valence-band top is the perfect cell's highest level, moved by r²SCAN's step from its k-point to the true top, and the gap of 0.4 eV is DD-RSH-CAM's by our DFT code. The 4f electrons of Dy are held in the core, so any band edge, level or trapping that they would bring is left out. DD-RSH-CAM's share of exact exchange falls from 100% at short range to 10% at long range, which is the inverse of the crystal's electronic permittivity, and is half way between at 0.4 Å.", "A shallow level's depth isn't the hybrid's own, since the model takes its mass and permittivity from the study in r²SCAN.", "The remaining notes are on the crystal's structure and ground state.", "Dy is calculated as trivalent, with its 4f electrons held in the core, so their moment and levels are left out. Its PAW file is pslibrary's, regenerated with an added f projector that was set by agreement with VASP."], "caution": "Some of these results are doubtful; see the notes after them.", "structure": {"cell": {"a": 3.419, "c": 17.266}, "sites": [["Dy", "2a", 0, 0, 0], ["Al", "2c", "1/3", "2/3", 0.25], ["Al", "4f", "1/3", "2/3", 0.6341], ["C", "2d", "1/3", "2/3", 0.75], ["C", "4f", "1/3", "2/3", 0.0933]], "relaxed_in": "r²SCAN", "starting_structure": "a calculated one from the Materials Project"}, "values": {"host_band_gap_eV": 0.4, "stable_charges": [2, 1, 0], "further_charges_may_be_stable": true, "transition_levels": [{"charges": "+2/+1", "above_valence_band_eV": 0.4, "below_conduction_band_eV": 0.0, "kind": "shallow donor"}, {"charges": "+1/0", "above_valence_band_eV": 0.4, "below_conduction_band_eV": 0.0, "kind": "shallow donor"}]}, "ground_state": {"method": "r²SCAN", "program": "our DFT code", "energy_above_hull_meV_per_atom": 0, "magnetic_order_without_4f_moments": "none"}, "notes_on_the_results": {"notes": ["By its imaginary polar vibration the perfect crystal would distort at 0 K, and these numbers are for the undistorted form.", "Charges from +4 to +2 were calculated, in a supercell of 126 atoms whose images lie 10.3 Å apart. There, at one mean-value k-point, away from Γ, VASP relaxed seven defect structures with PBEsol, and then, with r²SCAN, the best at each charge that the defect held. A relaxation stops, often at its first step in the second functional, once it is predicted to gain under 4 meV more in the first or 8 meV in the second, and that gain is counted. One that runs out of steps may have up to 50 meV left. The size correction (after Kumagai and Oba) uses a static permittivity taken as 23 to over 200 by axis. In our DFT code's perturbation theory with r²SCAN a polar vibration is imaginary, at 49i cm⁻¹, so the crystal has no static permittivity of its own, and that vibration is taken as real and very soft. Of two sites it is on the one that is lowest at a charge of +4, by 0.89 eV in PBEsol. Its other charges were started only there, and on another site its levels may differ.", "As the Fermi level rises through the gap, the defect's charge goes from +2 to +1, then 0. (+2/+1) is shallow: no supercell had that charge, and a hydrogen-like model with a calculated band mass of 0.31 free-electron masses binds it by under 0.01 eV. (+1/0) is shallow: no supercell had that charge, and a hydrogen-like model with a calculated band mass of 0.31 free-electron masses binds it by under 0.01 eV. No negative state was found to be stable in the gap.", "Counting from the valence-band top, the study from r²SCAN's energies, in HSE06's gap of 0.5 eV, has (+2/+1) shallow, under 0.01 eV from the conduction-band bottom by a hydrogen-like model; (+1/0) shallow, under 0.01 eV from the conduction-band bottom by a hydrogen-like model.", "At a charge of +2, its 3 nearest Al (at first 2.10 Å away) move about 0.2 Å outwards, and its 3 nearest Dy (at first 2.55 Å away) move about 0.1 Å outwards.", "No run was made at a charge of +1 and 0, so a deeper state there isn't ruled out. No run was made at a negative charge, since the search stops where PBEsol shows no level of the defect's own for more electrons, so such a state isn't ruled out.", "The remaining notes are on the crystal's structure and ground state.", "In r²SCAN, a gap as narrow as this crystal's is often half the real one, or less."]}, "run_times": {"this_property": ["Our DFT code, r²SCAN DFPT permittivity and Born charges with their ground state (14 atoms, 162 k-points, 1,024-point k-mesh for the field's response in a reduced basis, 1,600-point k-mesh for the sum of the electric susceptibility): 63 s on 16 vCPUs (AMD EPYC).", "Our DFT code, RPA@r²SCAN dielectric matrix at one q-point with its ground state (14 atoms, 9 k-points, 729 empty bands, 150 eV screening cutoff): 15 s on 16 vCPUs (AMD EPYC).", "Our DFT code, DD-RSH-CAM single point (14 atoms, 128 k-points): 44 s on 16 vCPUs (AMD EPYC).", "Our DFT code, r²SCAN single point (14 atoms, 98 k-points): 6 s on 4 vCPUs (AMD EPYC).", "Our DFT code, HSE06 single point (14 atoms, 128 k-points): 22 s on 16 vCPUs (AMD EPYC).", "Our DFT code, r²SCAN single point with band energies (14 atoms, 162 k-points, bands at 4 k-points): 8 s on 4 vCPUs (AMD EPYC).", "Our DFT code, r²SCAN DFPT Γ-point phonons, permittivity and Born charges with their ground state (14 atoms, 162 k-points, 1,024-point k-mesh for the field's response in a reduced basis, 1,600-point k-mesh for the sum of the electric susceptibility): 2.5 min on 16 vCPUs (AMD EPYC).", "pydefect, finite-size charge corrections, 12 runs: 3 to 6 s each on 4 vCPUs (AMD EPYC), summing to 49 s.", "Its runs, timed or not, include those on the perfect crystal, and the semilocal search for the defect's structures."]}}